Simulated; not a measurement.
{"formula": "InRu2O6", "space_group": "P-3m1", "property": "magnetic ground state among collinear orders", "method": {"name": "r²SCAN", "program": "dft", "known_error": "On oxides and halides that come out as metals without a U in our tests, it told rightly whether a magnet has a net moment or is an antiferromagnet in 25 of 44, and gave moments to 32 of 38 that have no magnetic order. Its competing phases and elements may have used any of our builds. Put on one zero, their energies agreed within 0.13 meV per atom in nine of ten, but about one magnetic run in fifty ended in another state."}, "notes": ["The moments are spins alone, and a site's is that within a sphere whose radius is about 0.4 of its atom's shortest bond. That holds only a third to three quarters of a 4d or 5d ion's spin.", "Without a U, r²SCAN can turn an insulating oxide or halide with moments into a metal.", "r²SCAN can give a metal moments that are too large, or that the real one lacks, and can choose the wrong order."], "caution": "Some of these results are doubtful; see the notes after them.", "structure": {"cell": {"a": 8.752, "c": 4.908}, "sites": [["In", "1a", 0, 0, 0], ["In", "2d", "1/3", "2/3", 0.4813], ["Ru", "6g", 0.3581, 0, 0], ["O", "6i", 0.127, 0.873, 0.8086], ["O", "6i", 0.2228, 0.7772, 0.2052], ["O", "6i", 0.4492, 0.5508, 0.7385]], "relaxed_in": "r²SCAN", "starting_structure": "a calculated one from the Alexandria database"}, "values": {"magnetic_order": "antiferromagnetic", "kind_of_order_is_decided_in_this_method": true, "net_moment_μB_per_formula_unit": 0.0, "site_moments_μB": {"Ru": [0.64, -0.64]}, "list_of_orders": [{"order": "the ground state's order (spins opposed in all of the Ru–Ru pairs at 2.45 Å, all at 3.14 Å and all at 4.92 Å)", "energy_meV_per_magnetic_atom": -48}, {"order": "spins opposed in all of the Ru–Ru pairs at 2.45 Å, all at 3.14 Å and none at 4.92 Å", "energy_meV_per_magnetic_atom": -48}, {"order": "spins opposed in 2/3 of the Ru–Ru pairs at 2.45 Å, 2/3 at 3.14 Å and none at 4.92 Å", "energy_meV_per_magnetic_atom": -40}, {"order": "spins opposed in all of the Ru–Ru pairs at 2.45 Å, 1/3 at 3.14 Å and none at 4.92 Å", "energy_meV_per_magnetic_atom": -36}, {"order": "parallel spins (0.1 μB on Ru)", "energy_meV_per_magnetic_atom": 0}]}, "ground_state": {"method": "r²SCAN", "program": "dft", "energy_above_hull_meV_per_atom": 78}, "notes_on_the_results": {"notes": ["By their coarse meshes of k-points, the list's energies can be several meV off.", "Spins are opposed in all of the Ru–Ru pairs at 2.48 Å and in all at 3.13 Å.", "This is the lowest state found from 13 collinear starts. The list's distances and energies, per Ru, are from rougher runs with fewer k-points, on the structure relaxed from parallel spins. With the two compared states relaxed and with the full k-points, this state lies 52 meV per Ru below parallel spins. The list leaves out further states, from −32 up.", "The ground state leaves out spin–orbit coupling, which is strong on Ru, and can change or remove the moments, and with them the order and any gap."]}}